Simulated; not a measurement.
{"formula": "Sc2Zn3Ga2", "space_group": "C2/m", "property": "Bader charges", "method": {"name": "r²SCAN, with Bader's analysis of the density", "program": "our DFT code", "known_error": "In our tests on over 100 crystals, our DFT code's and VASP's mean charges of an element differed by 0.01 e in the median, and by about 0.3 e at most, in perchlorates, where our DFT code's match a calculation with all the electrons."}, "notes": ["Sites are numbered by element in the order of the structure's list, and are given only where an element's atoms differ by 0.05 e or more.", "A Bader charge is not an oxidation state: in a salt it's usually smaller, and in an alloy it also counts how the atoms share the space.", "Our own script averages the atoms' charges, and gives any maximum of the density on a bond between two like atoms of a non-metal or metalloid to those atoms.", "Electrons between the atoms, as in an electride, count as an atom's unless the density has a maximum there."], "values": {"mean_charges_e": {"Sc": 1.5, "Zn": -0.45, "Ga": -0.82}, "charges_of_unlike_sites_e": {"Zn1": -0.39, "Zn2": -0.48}, "mean_basin_volumes_Å3": {"Sc": 12.4, "Zn": 17.3, "Ga": 21.0}}, "structure": {"cell": {"a": 9.944, "b": 4.09, "c": 6.377, "beta": 113.63}, "sites": [["Sc", "4i", 0.3486, 0, 0.2329], ["Zn", "2a", 0, 0, 0], ["Zn", "4i", 0.0937, 0, 0.4238], ["Ga", "4i", 0.3516, 0, 0.7665]], "relaxed_in": "r²SCAN", "starting_structure": "a calculated one from the Alexandria database"}, "ground_state": {"method": "r²SCAN", "program": "our DFT code", "energy_above_hull_meV_per_atom": 78, "magnetic_order": "none"}, "run_times": {"this_property": ["Our DFT code, r²SCAN single point with Bader charges (7 atoms, 800 k-points): 12 s on 16 vCPUs (AMD EPYC)."]}}